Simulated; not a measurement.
{"formula": "Ba2CuWO6", "space_group": "C2/m", "property": "band gap and magnetic moments under pressure", "method": {"name": "r²SCAN, from cells of slightly less and more volume with the shape and atoms relaxed, at 0 K", "program": "dft", "known_error": "In our tests of r²SCAN on nine mostly stiff crystals without moments, the gap's dE/d ln V was on average 1.0 eV from the measured one and its dE/dP 7 meV per GPa, though a soft crystal's error per GPa can be many times that, and those tests say nothing of a magnet's slopes."}, "notes": ["The slopes leave out spin–orbit coupling, which can change them.", "The remaining notes are on the crystal's structure and ground state.", "r²SCAN can choose the wrong magnetic order, or give one to a crystal that really has none."], "caution": "Some of these results are doubtful; see the notes after them.", "values": {"gap_slope_with_pressure_meV_per_GPa": -25.8, "gap_slope_with_log_volume_eV": 2.8, "least_direct_gap_slope_with_log_volume_eV": null, "log_moment_slope_with_log_volume": 0.11, "hydrostatic_bulk_modulus_GPa": 108}, "structure": {"cell": {"a": 10.242, "b": 5.695, "c": 10.022, "beta": 107.91}, "sites": [["Ba", "4i", 0.1296, 0, 0.3791], ["Ba", "4i", 0.2829, 0, 0.8502], ["Cu", "4i", 0.4046, 0, 0.2156], ["W", "2a", 0, 0, 0], ["W", "2d", 0, 0.5, 0.5], ["O", "4i", 0.1825, 0, 0.127], ["O", "4i", 0.3643, 0, 0.5959], ["O", "8j", 0.0513, 0.2417, 0.8908], ["O", "8j", 0.1037, 0.2679, 0.6308]], "relaxed_in": "r²SCAN", "starting_structure": "a calculated one from the Alexandria database"}, "ground_state": {"method": "r²SCAN", "program": "dft", "energy_above_hull_meV_per_atom": 37, "band_gap_eV": 1.15, "band_gap_with_spin_orbit_eV": 1.14, "magnetic_order": "antiferromagnetic"}, "notes_on_the_results": {"notes": ["With 2% less and more volume (steps of 0.02 in ln V), and the shape and atoms relaxed, in the same magnetic order, the pressure changes by +2.30 and −2.03 GPa, which is a bulk modulus of 108 GPa. Each 1% of volume changes a by 0.42%, b by 0.25% and c by 0.34%, and the angles too.", "The r²SCAN gap changes by −52 meV when squeezed and by +60 meV when stretched, so dE/d ln V is 2.80 eV and dE/dP is −25.8 meV per GPa.", "The least direct gap changes by −49 meV when squeezed and by +57 meV when stretched. Those make no single slope. The squeezed side alone gives a dE/d ln V of 2.46 eV and the stretched side 2.87, and neither counts as a result.", "The integral of the spin density's size, which is 0.11 μB per atom, changes by −0.19% when squeezed and by +0.25% when stretched, so d ln m/d ln V is 0.11.", "The remaining notes are on the crystal's structure and ground state.", "The crystal's relaxation began in space group R-3m with 20 atoms in the primitive cell, and didn't keep that symmetry.", "Another structure of this formula, one from the Materials Project in space group I4/mmm, lies 25 meV per atom below the crystal.", "Against the structure on which the magnetic orders were first compared, the lowest one's relaxation strains the crystal by up to 3.2% and shifts atoms by up to 0.26 Å.", "Without a U, the gap in r²SCAN of a compound with moments on an open d shell can be several times too narrow."]}, "run_times": {"this_property": ["r²SCAN relaxation in a fixed cell, 9 runs (40 atoms, 80 k-points, spin-polarised): from 74 s (4 steps) to 7.5 min (6 steps) on 16 vCPUs, summing to 40 min.", "r²SCAN single point, 3 runs (20 atoms, spin-polarised): from 45 s (160 k-points) to 49 s (147 k-points) on 16 vCPUs (Intel Xeon), summing to 2.4 min.", "r²SCAN single point with band energies, 3 runs (20 atoms, spin-polarised): from 19 s (147 k-points, bands at 43 k-points) to 49 s (160 k-points, bands at 43 k-points) on 16 vCPUs, summing to 1.8 min.", "Together these used 12 vCPU-hours."]}}